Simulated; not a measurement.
{"fragment": "Ru(acac)(CO)", "formula": "RuC6H7O3", "abbreviations": {"acac": "acetylacetonate, C5H7O2"}, "face": "Ru(0001)", "about": "Part of a network of reactions for the thermal atomic layer deposition of Ru on itself. The slab was cut from the crystal at rev-vdW-DF2's lattice (a = 2.711, c = 4.276 Å), and is 6.4 Å thick, with its lowest 50% of atoms held. In rev-vdW-DF2's tests of this slab with Cl, CO and an adatom, a finer k-mesh than the energies' moved an energy of adsorption by up to 0.01 eV (0.5%), a wider cell (where the site was the same) by 0.01 eV (0.6%), and more held layers by 0.07 eV (3.3%), where the percentages are of those energies' mean size.", "method": "Plane-wave PAW DFT. rev-vdW-DF2 made the structures and vibrations, from starts that learned potentials proposed, and r²SCAN+rVV10, optB88-vdW and RPBE are single points on those structures. optB88-vdW is close kin to rev-vdW-DF2, so their agreement shows little, and RPBE has no dispersion, so it binds large fragments too weakly. A star marks what is adsorbed. Each fragment is alone in its cell on a clean face, where a film that grows is crowded and rough. Energies are electronic, with no zero-point energy unless they say so. The slab is Ru100, with its lowest 50 atoms held, in a cell of 1.59 nm² by 27.5 Å, with a dipole correction. Its k-mesh is 2×2 shifted for structures and 3×3 shifted for energies, which are extrapolated from a Gaussian smearing of 0.2 eV. Each energy had a search for lower electronic states. rev-vdW-DF2's also tested for a magnet, and the other methods have spin only where it found one. Free molecules and solids were relaxed in rev-vdW-DF2 too, in cells and meshes of their own, and each method has one cutoff for them and the slab. Atoms count as bonded within 1.22 times the sum of their covalent radii plus 0.1 Å, and hollows of different stacking aren't told apart. Wavenumbers are with the slab held still, so by the reduced mass the stretch of a bond to one of its atoms is too low, by up to about half where that atom is much the lighter.", "search": "The learned potential PET-MAD relaxed 64 starts, which were made by docking it at random sites. It then tried 32 changes to the lowest. Another learned potential relaxed 96 more starts. DFT relaxed 4 of the proposed structures.", "known_errors": ["Against 9 binding energies of H, O and small molecules on Ru, Rh and Ir, derived from measurements, the mean absolute error was 0.33 eV (29% of the mean size) in rev-vdW-DF2, 0.49 (43%) in r²SCAN+rVV10, 0.33 (29%) in optB88-vdW and 0.29 (25%) in RPBE. In rev-vdW-DF2, all of them were too strong. RPBE's error is mostly that of NH₃ and two alkanes, which it binds too weakly or not at all. In rev-vdW-DF2, 7 differences between them of over 0.2 eV (0.61 on average) were 25% off, and 100% had the right sign. So rev-vdW-DF2 missed our pass mark (0.2 eV and 25%, with differences under 50% off and 85% right in sign). Trends between faces are barely tested. No measured case had a halogen, a precursor or a large ligand, or was on Mo or a compound.", "In all 26 whole reactions that were checked against tabulated enthalpies (of metal halides, carbonyls and RuO₄), all four methods put the way from the gaseous precursor to the film too far uphill, by a mean 1.6 to 1.9 eV a molecule (47% to 57% of the mean size). Their spread doesn't show this error, and how it's shared among the steps is unknown.", "A random 75 early fragments were searched again, about three times as hard and from another seed. In rev-vdW-DF2 that found a state over 0.1 eV lower (3% of a mean formation energy) in 6 of them, by at most 0.8 eV. The larger ones among them had had about 50 to 65 starts on PET-MAD, where later ones have 112."], "first_starts_that_became_something_else_on_PET-MAD": {"Ru(CO)* + acac*": 2, "RuH(CH3C(O)CHC(CH2)O)(CO)*": 1, "RuH(CH3C(O)CC(CH3)O)(CO)*": 1}, "formation_energy_eV": {"reaction": "Ru(solid) + 6 CH4(g) + 3 H2O(g) → Ru(acac)(CO)* + 11.5 H2(g)", "rev-vdW-DF2": 5.67, "r²SCAN+rVV10": 6.25, "optB88-vdW": 5.32, "RPBE": 7.87, "range": "2.55 eV, 41% of their mean size (0.93 eV without RPBE)", "signs": "agree"}, "in_rev-vdW-DF2": {"bonded": "Ru to 3 Ru; O to 1 Ru; C to 1 Ru", "bonds_to_the_slab_Å": {"Ru1–Ru(s)": [2.44, 2.44, 2.68], "O15–Ru(s)": [2.22], "C16–Ru(s)": [2.03]}, "own_bonds_Å": {"C2–C6": 1.5, "Ru1–O7": 2.04, "C6–O7": 1.28, "C6–C8": 1.4, "C8–C10": 1.4, "C10–C11": 1.49, "Ru1–O15": 2.16, "C10–O15": 1.3, "Ru1–C16": 2.02, "C16–O17": 1.18}, "bader_charge_e": -0.34, "bader_charges_e": {"Ru1": 0.58, "C2": 0.02, "C6": 0.76, "O7": -1.08, "C8": -0.03, "C10": 0.68, "C11": 0.01, "O15": -1.11, "C16": 0.72, "O17": -1.09}, "work_function_eV": {"clean": 5.29, "with_it": 4.49}, "d_band_centre_of_the_bonded_atoms_when_clean_eV": -1.46, "largest_move_of_a_slab_atom_Å": 0.12, "wavenumbers_cm-1": "19 40 42 65 79 97 116 146 147 169 208 209 224 233 260 271 385 412 425 434 469 524 569 637 659 784 926 939 997 1001 1013 1015 1187 1259 1321 1343 1348 1390 1406 1418 1423 1492 1532 1779 2857 2894 2957 3015 3042 3056 3120", "poses_and_their_eV_above_it_on_the_structures_mesh": [["Ru to 3 Ru; O to 1 Ru; C to 1 Ru", 0.0], ["Ru to 3 Ru; C to 1 Ru (×3); O to 1 Ru", 0.03], ["Ru to 3 Ru; O to 1 Ru (×2); C to 2 Ru", 0.08], ["Ru to 3 Ru; O to 1 Ru (×2); C to 1 Ru; C to 3 Ru", 0.12]], "structure_Å": "Ru1 0.00 0.00 1.93; C2 0.03 -0.36 6.26; H3 0.04 -1.18 6.99; H4 -0.85 0.27 6.44; H5 0.91 0.28 6.42; C6 0.02 -0.84 4.84; O7 0.00 0.10 3.97; C8 0.03 -2.22 4.57; H9 0.05 -2.89 5.42; C10 0.02 -2.82 3.31; C11 0.04 -4.31 3.20; H12 0.05 -4.80 4.18; H13 0.92 -4.63 2.61; H14 -0.85 -4.65 2.63; O15 0.00 -2.14 2.19; C16 0.02 2.02 2.12; O17 0.04 2.80 3.01; Ru(s) -1.47 -0.44 0.03; Ru(s) 1.46 -0.45 0.03; Ru(s) -0.01 1.96 0.09; Ru(s) -0.01 -2.77 0.06"}, "run_times": ["a search for a fragment's poses with the learned potential PET-MAD (117 atoms): 471 s on 16 vCPUs (AMD EPYC).", "relaxations with a learned potential, and not DFT (117 atoms): 25 s on one shared H100.", "rev-vdW-DF2 relaxation of a slab, 5 runs (100 to 117 atoms): 82 to 759 s each on 16 vCPUs (AMD EPYC).", "rev-vdW-DF2 single point on a slab, with a search for lower electronic states, 4 runs (100 to 117 atoms): 43 to 1,062 s each on 16 vCPUs (AMD EPYC).", "r²SCAN+rVV10 single point on a slab, with a search for lower electronic states, 2 runs (100 to 117 atoms): 330 to 335 s each on 16 vCPUs (AMD EPYC).", "optB88-vdW single point on a slab, with a search for lower electronic states, 2 runs (100 to 117 atoms): 94 to 118 s each on 16 vCPUs (AMD EPYC).", "RPBE single point on a slab, with a search for lower electronic states, 2 runs (100 to 117 atoms): 73 to 97 s each on 16 vCPUs (AMD EPYC).", "rev-vdW-DF2 force constants of an adsorbate by finite differences in the DFT code, 3 runs (117 atoms): 912 to 1,596 s each on 16 vCPUs (AMD EPYC)."]}